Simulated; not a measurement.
{"step": "Si–Si + H₂ → Si–H + H–Si", "site": "a vacancy of O", "place": "0.0 Å into the Si from interface 1, Si(001) under SiO₂", "stack": "SiO₂ on Si(001)", "series": ["the reactions of one O vacancy (at O189, a vacancy of O) in a stack of SiO₂ on Si(001), by the reagent"], "model": "The clean cell has 258 atoms and is 12.2 × 12.2 Å in the plane. It repeats 18 Å of Si and 12 Å of amorphous SiO₂, with no vacuum. In the plane the Si has r²SCAN's lattice constant (a = 5.444 Å). The film is one small, fully bonded network of about 2.3 g/cm³, which stands in for the glass. The channel's atoms with one, two and three bonds to O number 2, 6 and 2 at interface 1, and 4, 5 and 2 at interface 2. The cell is one of 48 networks that were annealed by switching bonds under a model of springs, with six H atoms on chosen sorts of site. The learned potential PET-MAD relaxed the lowest, and r²SCAN chose among eight for a low energy, a clean gap, a small field in the channel and a usual density. The cell was aged until 47 anneals and pushes with PET-MAD proposed nothing that r²SCAN put 0.01 eV lower. r²SCAN then relaxed its atoms and its period. A real interface has many local structures, and this is only one.", "method": "Plane-wave PAW DFT in our DFT code, with waves that fade out about a cutoff of 510 eV and end at 561, the one k-point (¼, ¼, ¼) and 0.01 eV of Gaussian smearing. A model of springs sketched routes for this step, with its possible partners and the sides from which they meet. A learned potential followed those, and proposed 4 routes. The meta-GGA r²SCAN took a single point at each one's top, and relaxed the ends of each, with all atoms free in a fixed lattice. It ran a climbing-image nudged elastic band of five inner images on 1 of them. The screened hybrid HSE06 then relaxed that route's ends and band again. The values in the double range-separated hybrid HISS are single points on HSE06's structures. The values in r²SCAN+rVV10 and the GGA RPBE are single points on r²SCAN's structures. The periodic images of each stage's fitted dipole are removed by this study's own model of layered dielectrics. Every functional's start, top and end were solved with a search for lower electronic states. This is one step at one site of one model, and another mechanism can be lower. The energies have no vibrations, tunnelling or temperature.", "known_errors": "Against 10 measured activation energies of H₂'s reaction with dangling bonds and of the H's loss, with zero-point terms, HSE06 was 0.35 eV off on average (16% of their size). That missed our marks, but beat predicting no change between like cases. The others' mean misses were: HISS 0.36 eV (17%), r²SCAN 0.39 eV (18%). At the Si and Ge of a channel, its barriers counted from H₂ in the gas were on average 0.33 eV too low (21%), and its energies to free an H atom 0.48 eV too high (18%). Some of the measured barriers count from H₂ dissolved in the oxide, which could move that first error by 0.1 eV (6%) either way. Those are all in Si, SiGe, SiC or SiO₂, and no other material's, passivant's or step's energy was checked. In 162 cases drawn at random, a wider search from another seed found a top over 0.1 eV lower in r²SCAN for 11, by up to 1.05 eV (65% of its barrier). In 124 cases, VASP's r²SCAN barrier on the same structures differed by 0.01 eV on average (0.9%). A site alone was relaxed once from the clean stack's structure, with no search for lower forms. ", "notes": ["In r²SCAN another route's start, with the reactants placed otherwise, lies 0.79 eV under this one's, so the barrier from there is that much higher.", "In r²SCAN another route's end, with the products placed otherwise, lies 0.18 eV under this one's, so the barrier from there is that much higher."], "conventions": "The reaction energy is the end's less the start's. Each is this route's own local minimum, with the reactants or the products side by side, and their lowest form can lie well under it. Atoms keep their numbers in the clean stack, but for added ones and the site's own H, which follow those, and z runs across the layers. Each near atom is given in one periodic image, so a bond may cross the cell's edge. An IAO charge is an atom's charge in our DFT code's intrinsic atomic orbitals.", "bonds_in_HSE06": {"broken": ["Si121–Si158", "H259–H260"], "formed": ["Si121–H260", "Si158–H259"]}, "barrier_eV": {"HSE06": 1.5, "HISS": 1.64, "r²SCAN": 1.4, "r²SCAN+rVV10": 1.4, "RPBE": 1.34}, "reverse_barrier_eV": {"HSE06": 1.64, "HISS": 1.91, "r²SCAN": 1.64, "r²SCAN+rVV10": 1.62, "RPBE": 1.45}, "reaction_energy_eV": {"HSE06": -0.14, "HISS": -0.27, "r²SCAN": -0.23, "r²SCAN+rVV10": -0.22, "RPBE": -0.12}, "eV over the neutral site alone and H₂ in the gas": {"start": {"HSE06": 0.86, "HISS": 0.89, "r²SCAN": 0.91, "r²SCAN+rVV10": 0.82, "RPBE": 1.13}, "top": {"HSE06": 2.35, "HISS": 2.53, "r²SCAN": 2.31, "r²SCAN+rVV10": 2.22, "RPBE": 2.47}, "end": {"HSE06": 0.71, "HISS": 0.61, "r²SCAN": 0.68, "r²SCAN+rVV10": 0.6, "RPBE": 1.01}}, "agreement_of_the_functionals": {"spread_of_the_barrier": "0.30 eV, or 20% of HSE06's barrier", "all_give_the_reaction_energy_one_sign": true}, "paths": {"HSE06": {"distance_along_it_angstrom": [0.0, 0.79, 1.63, 2.91, 3.84, 4.85, 6.02], "uncorrected_energy_eV": [0.0, 0.23, 1.5, 0.4, 0.03, -0.07, -0.14], "lengths_angstrom": {"Si121–Si158": [2.38, 2.41, 2.72, 3.0, 3.03, 3.1, 3.2], "Si121–H260": [2.27, 2.17, 1.85, 1.55, 1.51, 1.49, 1.48], "Si158–H259": [2.78, 2.21, 1.7, 1.47, 1.47, 1.46, 1.46], "H259–H260": [0.77, 0.76, 1.23, 1.92, 2.03, 2.06, 2.09]}}, "r²SCAN": {"distance_along_it_angstrom": [0.0, 0.83, 1.62, 2.9, 3.92, 5.57, 5.85], "uncorrected_energy_eV": [0.0, 0.25, 1.4, 0.3, -0.09, -0.23, -0.23], "lengths_angstrom": {"Si121–Si158": [2.38, 2.42, 2.72, 2.99, 3.02, 3.17, 3.19], "Si121–H260": [2.27, 2.16, 1.83, 1.55, 1.51, 1.49, 1.48], "Si158–H259": [2.78, 2.18, 1.7, 1.46, 1.47, 1.46, 1.46], "H259–H260": [0.76, 0.76, 1.22, 1.91, 2.03, 2.08, 2.09]}}}, "hydrogen's_vibrations_in_r²SCAN": {"moving_atoms_with_all_others_held": ["H259", "H260"], "harmonic_modes_per_cm": {"start": [422, 487, 612, 641, 664, 3887], "top": ["1017i", 650, 763, 921, 1178, 2022], "end": [648, 772, 818, 1159, 2162, 2270], "H₂ in the gas": [4437]}, "zero_point_energy_to_add_eV": {"barrier": {"H": -0.073, "D": -0.052}, "top_over_H₂_in_the_gas": {"H": 0.07, "D": 0.05}, "reverse_barrier": {"H": -0.142, "D": -0.101}, "reaction_energy": {"H": 0.069, "D": 0.049}}}, "rates": {"about": "Estimates as (kT/h) exp(−barrier/kT), with any zero-point term above, and with no entropy or tunnelling. They are for atoms that already lie as at that end, so the supply of a reactant isn't in them. A barrier under 0.15 eV has none, nor has a path with no top between its ends, or an end that is held or that lies over a dip. The isotope ratio is from the harmonic partition functions of the modes above. An error of 0.1 eV is a factor of 18 at 125 °C, and of 6 at 400 °C.", "forward at 125 °C": {"log10_per_second": {"HSE06": -5.1, "HISS": -6.9, "r²SCAN": -3.9, "r²SCAN+rVV10": -3.9, "RPBE": -3.1}, "spread_in_decades": 3.8, "rate_over_that_with_D_for_every_moving_H": 2.7}, "forward at 400 °C": {"log10_per_second": {"HSE06": 2.5, "HISS": 1.4, "r²SCAN": 3.2, "r²SCAN+rVV10": 3.2, "RPBE": 3.7}, "spread_in_decades": 2.3, "rate_over_that_with_D_for_every_moving_H": 2.1}, "reverse at 125 °C": {"log10_per_second": {"HSE06": -6.0, "HISS": -9.5, "r²SCAN": -6.0, "r²SCAN+rVV10": -5.8, "RPBE": -3.6}, "spread_in_decades": 5.9, "rate_over_that_with_D_for_every_moving_H": 3.4}, "reverse at 400 °C": {"log10_per_second": {"HSE06": 1.9, "HISS": -0.1, "r²SCAN": 1.9, "r²SCAN+rVV10": 2.1, "RPBE": 3.4}, "spread_in_decades": 3.5, "rate_over_that_with_D_for_every_moving_H": 2.1}}, "electrons_in_HSE06": {"gap of Si, eV": 1.13, "start": {"iao_charges": {"H259": 0.01, "H260": 0.01, "Si158": 1.45, "Si121": 0.48}}, "top": {"iao_charges": {"H259": -0.02, "H260": -0.26, "Si158": 1.56, "Si121": 0.65}}, "end": {"iao_charges": {"H259": -0.2, "H260": -0.15, "Si158": 1.58, "Si121": 0.68}}}, "ends_in_HSE06": {"start": [{"atom": "H259", "bonds_angstrom": {"H260": 0.768}}, {"atom": "H260", "bonds_angstrom": {"H259": 0.768}}, {"atom": "Si158", "bonds_angstrom": {"O225": 1.613, "O197": 1.617, "O238": 1.623, "Si121": 2.377}, "bond_angles_degrees": [103.0, 107.3, 107.3, 109.3, 114.1, 115.5]}, {"atom": "Si121", "bonds_angstrom": {"O196": 1.643, "Si158": 2.377, "Si114": 2.39, "Si119": 2.472}, "bond_angles_degrees": [99.9, 105.1, 106.6, 107.0, 115.9, 123.1]}], "end": [{"atom": "H259", "bonds_angstrom": {"Si158": 1.462}}, {"atom": "H260", "bonds_angstrom": {"Si121": 1.483}}, {"atom": "Si158", "bonds_angstrom": {"H259": 1.462, "O225": 1.597, "O197": 1.605, "O238": 1.626}, "bond_angles_degrees": [99.0, 105.8, 106.5, 114.2, 115.6, 115.7]}, {"atom": "Si121", "bonds_angstrom": {"H260": 1.483, "O196": 1.652, "Si114": 2.333, "Si119": 2.338}, "bond_angles_degrees": [88.6, 102.6, 111.3, 114.3, 117.2, 119.3]}]}, "near_atoms_in_HSE06_angstrom": {"start": {"H260": [-0.51, 0.16, -0.05], "H259": [0.19, 0.48, 0.03], "Si121": [0.51, -1.43, 1.2], "Si102": [1.7, 0.83, -1.77], "Si119": [-1.33, -2.14, -0.29], "Si114": [2.33, -0.91, -0.26], "Si109": [-1.94, -0.41, -1.83], "Si130": [-0.93, 2.48, 0.79], "Si158": [-0.42, 0.14, 2.72], "Si111": [1.03, 2.72, -0.53], "O197": [-0.61, 1.64, 2.14], "Si120": [-2.56, 1.51, -0.61], "Si91": [-0.12, 0.22, -3.16], "O196": [1.06, -2.56, 2.26], "O238": [-1.9, -0.46, 3.0], "O225": [0.38, 0.26, 4.12], "O202": [-3.98, -0.81, 1.14], "Si129": [-3.38, -2.32, 0.91], "Si125": [4.23, -0.31, 1.03], "Si126": [-4.31, 0.71, 0.66], "O183": [3.01, 2.5, 2.14], "Si153": [-2.59, -1.78, 3.62], "Si166": [1.54, -3.83, 3.1], "Si131": [4.09, 1.4, 2.66], "O222": [-1.48, -2.54, 4.46], "O251": [3.67, 0.82, 4.14], "Si165": [0.47, 0.97, 5.57], "O243": [-0.92, 1.66, 6.0]}, "top, those over 0.1 Å from the start": {"H260": [0.0, 0.0, 0.0], "H259": [0.08, 0.01, 1.23], "Si121": [0.52, -1.49, 0.97], "Si158": [-0.48, 0.24, 2.82], "O197": [-0.7, 1.74, 2.26], "O196": [0.97, -2.42, 2.28], "Si166": [1.51, -3.73, 3.06]}, "end, those over 0.1 Å from the start": {"H260": [-0.19, -0.38, 1.03], "H259": [1.17, -0.2, 2.61], "Si121": [0.49, -1.67, 0.77], "Si119": [-1.36, -2.33, -0.5], "Si114": [2.4, -1.01, -0.38], "Si158": [-0.04, 0.48, 3.08], "O197": [-0.49, 1.72, 2.16], "O196": [0.88, -2.53, 2.13], "O238": [-1.36, -0.45, 3.24], "O225": [0.53, 1.1, 4.43], "O202": [-3.83, -0.8, 1.16], "Si129": [-3.27, -2.32, 0.92], "Si153": [-2.38, -1.63, 3.65], "Si166": [1.46, -3.77, 3.0], "O222": [-1.61, -2.54, 4.71], "Si165": [0.46, 1.33, 6.0], "O243": [-1.01, 1.93, 6.23]}}, "run_times": ["r²SCAN relaxation in our DFT code (258 atoms): 66 s on 16 vCPUs (AMD EPYC).", "r²SCAN single point with a search for lower states in our DFT code, 5 runs (257 to 259 atoms): 98 to 173 s each on 16 vCPUs (AMD EPYC).", "sketches of the reaction's routes from a model of springs: 3 s on 2 vCPUs (AMD EPYC).", "searches for saddles and their ends with a learned potential, and not DFT (259 atoms): 57 s on one shared H100.", "r²SCAN single point in our DFT code, 4 runs (259 atoms): 32 to 59 s each on 16 vCPUs (AMD EPYC, Intel Xeon).", "r²SCAN relaxation of a reaction's end in our DFT code, 9 runs (257 to 259 atoms): 69 to 223 s each on 16 vCPUs (AMD EPYC, Intel Xeon).", "r²SCAN elastic band in our DFT code (259 atoms): 1,307 s on 16 vCPUs (Intel Xeon).", "HSE06 relaxation in our DFT code (258 atoms): 20 s on one H100.", "HSE06 single point with a search for lower states in our DFT code (258 atoms): 34 s on one H200.", "HSE06 relaxation of a reaction's end in our DFT code (259 atoms): 12 s on one H200.", "HSE06 relaxation of a reaction's end in our DFT code (259 atoms): 727 s on 16 vCPUs (Intel Xeon).", "HSE06 elastic band in our DFT code (259 atoms): 105 s on one H100.", "HSE06 single point with a search for lower states in our DFT code, 4 runs (257 to 259 atoms): 35 to 39 s each on one H100.", "HSE06 relaxation of a reaction's end in our DFT code (257 atoms): 19 s on one H100.", "HISS single point with a search for lower states in our DFT code, 4 runs (257 to 259 atoms): 52 to 73 s each on one H100.", "HISS single point with a search for lower states in our DFT code (258 atoms): 60 s on one H200.", "RPBE single point with a search for lower states in our DFT code, 5 runs (257 to 259 atoms): 65 to 200 s each on 16 vCPUs (AMD EPYC, Intel Xeon).", "r²SCAN+rVV10 single point with a search for lower states in our DFT code, 5 runs (257 to 259 atoms): 100 to 286 s each on 16 vCPUs (AMD EPYC, Intel Xeon).", "r²SCAN displacements of hydrogen in our DFT code, 3 runs (259 atoms): 383 to 664 s each on 16 vCPUs (Intel Xeon)."]}